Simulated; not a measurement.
{"formula": "KTiF4", "space_group": "Pnma", "property": "band gap and magnetic moments under pressure", "method": {"name": "r²SCAN+U (U = 1.4 eV on Ti), from cells of slightly less and more volume with the shape and atoms relaxed, at 0 K", "program": "dft", "known_error": "In our tests of r²SCAN on nine mostly stiff crystals without moments, the gap's dE/d ln V was on average 1.0 eV from the measured one and its dE/dP 7 meV per GPa, though a soft crystal's error per GPa can be many times that, and those tests say nothing of a magnet's slopes."}, "notes": ["The remaining notes are on the crystal's structure and ground state.", "In our tests on five chlorides and bromides, the gap in r²SCAN with a U was up to 1.5 eV too narrow. We have tested no fluoride, whose gap may be several eV too narrow.", "r²SCAN+U can choose the wrong magnetic order, or give one to a crystal that really has none.", "A U can give moments to a compound with one d electron that really has none, as it does the metal SrVO₃, and VO₂, whose ions really pair."], "caution": "Some of these results are doubtful; see the notes after them.", "values": {"gap_slope_with_pressure_meV_per_GPa": 5.4, "gap_slope_with_log_volume_eV": -0.19, "least_direct_gap_slope_with_log_volume_eV": -0.19, "log_moment_slope_with_log_volume": 0.02, "hydrostatic_bulk_modulus_GPa": 35.3}, "structure": {"cell": {"a": 12.112, "b": 7.733, "c": 7.941}, "sites": [["K", "4c", 0.0102, 0.25, 0.1227], ["K", "4c", 0.0317, 0.25, 0.625], ["Ti", "8d", 0.2463, 0.5012, 0.3733], ["F", "4c", 0.2854, 0.25, 0.3259], ["F", "4c", 0.2965, 0.25, 0.9203], ["F", "8d", 0.0929, 0.0491, 0.3602], ["F", "8d", 0.1008, 0.0526, 0.8886], ["F", "8d", 0.2434, 0.0541, 0.6233]], "relaxed_in": "r²SCAN+U (U = 1.4 eV on Ti)", "starting_structure": "a calculated one from the Materials Project"}, "ground_state": {"method": "r²SCAN+U", "program": "dft", "energy_above_hull_meV_per_atom": 0, "band_gap_eV": 2.24, "magnetic_order": "antiferromagnetic"}, "notes_on_the_results": {"notes": ["With 2% less and more volume (steps of 0.02 in ln V), and the shape and atoms relaxed, in the same magnetic order, the pressure changes by +0.74 and −0.67 GPa, which is a bulk modulus of 35.3 GPa. Each 1% of volume changes a by 0.49%, b by 0.24% and c by 0.28%.", "The r²SCAN+U gap changes by +3 meV when squeezed and by −4 meV when stretched, so dE/d ln V is −0.19 eV and dE/dP is 5.4 meV per GPa.", "The gap stays direct, so the least direct gap has nearly the same slope.", "The integral of the spin density's size, which is 0.17 μB per atom, changes by −0.04% when squeezed and by +0.03% when stretched, so d ln m/d ln V is 0.02.", "A slope of under 1 eV in the volume is within the method's error, so even its sign is unsure.", "The remaining notes are on the crystal's structure and ground state.", "In rougher runs, whose k-points may differ, another magnetic order lies only 1.8 meV per Ti above the one that is given, and has a gap in r²SCAN+U that is about 0.3 eV narrower."]}, "run_times": {"this_property": ["r²SCAN+U relaxation in a fixed cell, 8 runs (48 atoms, 75 k-points, spin-polarised): from 99 s (4 steps) to 9.3 min (5 steps) on 16 vCPUs, summing to 44 min.", "r²SCAN+U single point with band energies, 3 runs (48 atoms, 75 k-points, bands at 19 k-points, spin-polarised): 44 s to 2.5 min each on 16 vCPUs, summing to 5.6 min.", "Together these used 13 vCPU-hours."]}}